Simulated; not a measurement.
{"material": "monolayer BiOI on TiSe₂", "family": "contacts to monolayer semiconductors", "design": {"channel": "BiOI", "contact": "TiSe2", "face": null}, "system": "monolayer BiOI on TiSe₂", "channel": "BiOI", "contact": "TiSe₂", "contact_structure": "1T", "contact_face": "(0001)", "method": "One unstrained sheet on a slab of the contact, relaxed in r²SCAN+rVV10 by our DFT code, with 0.1 eV of Gaussian smearing, from a structure that the learned potential PET-MAD had chosen and relaxed. The Fermi level and the electrostatic potential are from r²SCAN+rVV10 single points in our DFT code. The work of separation is from r²SCAN+rVV10 single points on the whole and its two parts, in our DFT code. The free sheet's HSE06 band edges, from our DFT code, with spin–orbit shifts from HSE06 runs with and without the coupling in our DFT code, are placed by the electrostatic potential at the sheet's innermost atoms. The values are the cells' weighted mean. The check against measurements used spin–orbit shifts from r²SCAN+rVV10 in VASP, and wasn't repeated with the shifts that are used here.", "check_against_measurements": {"summary": "Against published spectra of 18 monolayers on clean conductors (such as those of Bruix et al.), hole barriers were 0.20 eV off (root mean square, and 0.64 at worst), and the change from one channel to another 0.13 eV off, while three monolayer transistors' electron barriers (Xing et al. and Liu et al.) were 0.16 to 0.63 eV under the calculated ones. The change from one contact to another is much less sure: in those spectra it was 0.23 eV off, no better than predicting no change (0.20), and in devices, mostly of thicker flakes that were calculated as one sheet, it was 0.34 eV off against 0.42, a gain that rests on one laboratory's series, with only 5 of 14 large calculated changes measured at half their size or more. One more measured contact gave no result, as its relaxation didn't settle. A later comparison, with one spectrum each of MoSSe, WSSe, PtTe₂, phosphorene, arsenene and PbI₂ (such as that of Sakano et al.), was worse: their hole barriers were 0.38 eV off (0.73 for phosphorene), and a change of channel 0.41 eV, against 0.73 for predicting none. Beyond those, only the dichalcogenides of Mo and W, PtSe₂, InSe and GaSe were compared. The other properties, the metallic compounds and most of the other contacts weren't.", "properties": {"electron barrier": {"bar": "missed, with an error of 0.23 eV in a change of contact in spectra, against 0.20 for predicting no change, though it met the bar in devices and, over all the spectra, for a change of channel", "least_change_taken_as_resolved": "0.45 eV"}, "hole barrier": {"bar": "missed, with an error of 0.23 eV in a change of contact in spectra, against 0.20 for predicting no change, though it met the bar in devices and, over all the spectra, for a change of channel", "least_change_taken_as_resolved": "0.45 eV"}}, "failed": {"a barrier's change between two contacts, against spectra": "an error in a change of 0.23 eV, against a bar of 0.40 and 0.20 for predicting no change, though it beat that against devices"}}, "limits": "This is an ideal, clean and static contact to an undoped sheet, unlike a metal that is evaporated straight onto one. The free sheet's edges are moved rigidly, which leaves out the contact's screening of the gap and the mixing of their states. Barriers read from transistors can be far lower. Only pure Fe, Co and Ni have spin, and no charge density wave is looked for, though a contact's free top layer can relax into one. The sheet can shift one thin slab's work function by up to about 0.3 eV.", "definitions": "The electron barrier is the sheet's conduction edge less the Fermi level, and the hole barrier the Fermi level less its valence edge. The spacing is between the two facing planes of atoms. The work of separation parts the two without letting either relax.", "free_sheet": {"structure": "matlockite type", "lattice_A": [3.984, 3.984], "ionisation_energy_eV": 6.767, "electron_affinity_eV": 4.824}, "values": {"electron_barrier_eV": 0.537, "hole_barrier_eV": 1.407, "work_function_of_slab_underside_eV": 5.521, "vacuum_level_change_on_adding_sheet_eV": -0.126, "rigid_work_of_separation_J_per_m2": 0.227, "spacing_between_outer_planes_A": 3.568}, "cells": [{"contact_thickness": "2 layers", "contact_strains": [0.0179, -0.0144], "area_A2": 174.64, "weight": 1, "values": {"electron_barrier_eV": 0.537, "hole_barrier_eV": 1.407, "work_function_of_slab_underside_eV": 5.521, "vacuum_level_change_on_adding_sheet_eV": -0.126, "rigid_work_of_separation_J_per_m2": 0.227, "spacing_between_outer_planes_A": 3.568}, "largest_force_eV_per_A": 0.028, "structure_from_learned_potential": {"cell_A": [[3.984, 11.953, 0.0], [-11.953, 7.969, 0.0], [0.0, 0.0, 32.888]], "symbols": ["Bi", "I", "Bi", "O", "O", "I", "Bi", "I", "Bi", "O", "O", "I", "Bi", "I", "Bi", "O", "O", "I", "Bi", "I", "Bi", "O", "O", "I", "Bi", "I", "Bi", "O", "O", "I", "Bi", "I", "Bi", "O", "O", "I", "Bi", "I", "Bi", "O", "O", "I", "Bi", "I", "Bi", "O", "O", "I", "Bi", "I", "Bi", "O", "O", "I", "Bi", "I", "Bi", "O", "O", "I", "Bi", "I", "Bi", "O", "O", "I", "Se", "Se", "Se", "Se", "Se", "Se", "Se", "Se", "Se", "Se", "Se", "Se", "Se", "Se", "Se", "Se", "Ti", "Ti", "Ti", "Ti", "Ti", "Ti", "Ti", "Ti", "Ti", "Ti", "Ti", "Ti", "Ti", "Ti", "Ti", "Ti", "Se", "Se", "Se", "Se", "Se", "Se", "Se", "Se", "Se", "Se", "Se", "Se", "Se", "Se", "Se", "Se", "Se", "Se", "Se", "Se", "Se", "Se", "Se", "Se", "Se", "Se", "Se", "Se", "Se", "Se", "Se", "Se", "Ti", "Ti", "Ti", "Ti", "Ti", "Ti", "Ti", "Ti", "Ti", "Ti", "Ti", "Ti", "Ti", "Ti", "Ti", "Ti", "Se", "Se", "Se", "Se", "Se", "Se", "Se", "Se", "Se", "Se", "Se", "Se", "Se", "Se", "Se", "Se"], "positions_A": [[-10.104, 18.381, 24.018], [-8.116, 20.372, 25.888], [-8.114, 20.366, 21.573], [-10.102, 20.372, 22.794], [-8.111, 18.381, 22.797], [-10.076, 18.394, 19.707], [-10.102, 22.362, 24.016], [-8.117, 24.357, 25.888], [-8.113, 24.349, 21.57], [-10.102, 24.357, 22.792], [-8.11, 22.369, 22.795], [-10.078, 22.392, 19.71], [-10.101, 26.345, 24.016], [-8.116, 28.342, 25.887], [-8.116, 28.334, 21.568], [-10.102, 28.341, 22.79], [-8.111, 26.354, 22.792], [-10.087, 26.383, 19.702], [-6.117, 14.394, 24.019], [-4.129, 16.382, 25.887], [-4.129, 16.387, 21.571], [-6.119, 16.384, 22.798], [-4.126, 14.389, 22.792], [-6.139, 14.381, 19.719], [-6.117, 18.377, 24.02], [-4.128, 20.367, 25.888], [-4.132, 20.372, 21.573], [-6.119, 20.37, 22.798], [-4.128, 18.373, 22.793], [-6.133, 18.387, 19.708], [-6.118, 22.363, 24.021], [-4.129, 24.352, 25.888], [-4.134, 24.356, 21.575], [-6.118, 24.355, 22.797], [-4.13, 22.358, 22.796], [-6.117, 22.378, 19.697], [-6.12, 26.35, 24.02], [-4.13, 28.339, 25.888], [-4.132, 28.338, 21.575], [-6.118, 28.34, 22.796], [-4.129, 26.346, 22.798], [-6.1, 26.36, 19.699], [-2.132, 10.408, 24.016], [-0.146, 12.402, 25.885], [-0.149, 12.398, 21.567], [-2.134, 12.4, 22.788], [-0.144, 10.414, 22.79], [-2.126, 10.429, 19.692], [-2.133, 14.395, 24.017], [-0.145, 16.385, 25.884], [-0.148, 16.384, 21.569], [-2.135, 16.382, 22.79], [-0.144, 14.395, 22.789], [-2.136, 14.381, 19.693], [-2.133, 18.382, 24.018], [-0.145, 20.368, 25.884], [-0.145, 20.369, 21.57], [-2.135, 20.365, 22.793], [-0.143, 18.377, 22.79], [-2.144, 18.341, 19.704], [-2.133, 22.366, 24.018], [-0.145, 24.352, 25.885], [-0.143, 24.354, 21.57], [-2.135, 24.351, 22.796], [-0.141, 22.36, 22.79], [-2.148, 22.326, 19.715], [0.67, 10.46, 16.142], [0.424, 6.973, 16.158], [0.181, 3.485, 16.171], [-0.062, -0.002, 16.183], [-2.296, 12.452, 16.128], [-2.551, 8.96, 16.128], [-2.806, 5.472, 16.127], [-3.062, 1.99, 16.13], [-5.262, 14.446, 16.123], [-5.517, 10.965, 16.115], [-5.773, 7.483, 16.119], [-6.027, 3.992, 16.125], [-8.272, 16.433, 16.188], [-8.515, 12.947, 16.178], [-8.757, 9.461, 16.16], [-8.998, 5.975, 16.141], [-1.346, 10.594, 14.605], [-1.593, 7.105, 14.615], [-1.839, 3.617, 14.623], [1.897, 12.084, 14.639], [-4.32, 12.596, 14.601], [-4.573, 9.108, 14.601], [-4.827, 5.62, 14.602], [-1.096, 14.083, 14.602], [-7.32, 14.58, 14.649], [-7.568, 11.1, 14.632], [-7.813, 7.617, 14.617], [-4.073, 16.084, 14.607], [1.649, 8.597, 14.655], [1.399, 5.108, 14.661], [-10.804, 9.59, 14.663], [-7.07, 18.06, 14.662], [-0.429, 8.795, 13.1], [-0.678, 5.308, 13.107], [-0.929, 1.82, 13.114], [2.801, 10.289, 13.124], [-3.425, 10.798, 13.074], [-3.672, 7.308, 13.079], [-3.921, 3.82, 13.085], [-0.183, 12.284, 13.092], [-6.432, 12.798, 13.103], [-6.675, 9.313, 13.092], [-6.918, 5.825, 13.081], [-3.179, 14.289, 13.074], [-9.409, 14.776, 13.128], [-9.664, 11.292, 13.126], [-9.918, 7.809, 13.123], [-6.185, 16.281, 13.115], [0.747, 10.459, 10.045], [0.498, 6.973, 10.045], [0.249, 3.486, 10.045], [0.0, 0.0, 10.045], [-2.241, 12.451, 10.045], [-2.49, 8.965, 10.045], [-2.739, 5.479, 10.045], [-2.988, 1.992, 10.045], [-5.23, 14.444, 10.045], [-5.479, 10.957, 10.045], [-5.728, 7.471, 10.045], [-5.977, 3.984, 10.045], [-8.218, 16.436, 10.045], [-8.467, 12.95, 10.045], [-8.716, 9.463, 10.045], [-8.965, 5.977, 10.045], [-1.328, 10.625, 8.521], [-1.577, 7.139, 8.521], [-1.826, 3.652, 8.521], [1.909, 12.119, 8.521], [-4.316, 12.618, 8.521], [-4.566, 9.131, 8.521], [-4.815, 5.645, 8.521], [-1.079, 14.112, 8.521], [-7.305, 14.61, 8.521], [-7.554, 11.123, 8.521], [-7.803, 7.637, 8.521], [-4.068, 16.104, 8.521], [1.66, 8.633, 8.521], [1.411, 5.147, 8.521], [-10.791, 9.629, 8.521], [-7.056, 18.096, 8.521], [-0.415, 8.799, 7.0], [-0.664, 5.313, 7.0], [-0.913, 1.826, 7.0], [2.822, 10.293, 7.0], [-3.403, 10.791, 7.0], [-3.652, 7.305, 7.0], [-3.902, 3.818, 7.0], [-0.166, 12.285, 7.0], [-6.392, 12.784, 7.0], [-6.641, 9.297, 7.0], [-6.89, 5.811, 7.0], [-3.154, 14.278, 7.0], [-9.38, 14.776, 7.0], [-9.629, 11.289, 7.0], [-9.878, 7.803, 7.0], [-6.143, 16.27, 7.0]]}, "structure_after_dft": {"cell_A": [[3.984, 11.953, 0.0], [-11.953, 7.969, 0.0], [0.0, 0.0, 32.888]], "symbols": ["Bi", "I", "Bi", "O", "O", "I", "Bi", "I", "Bi", "O", "O", "I", "Bi", "I", "Bi", "O", "O", "I", "Bi", "I", "Bi", "O", "O", "I", "Bi", "I", "Bi", "O", "O", "I", "Bi", "I", "Bi", "O", "O", "I", "Bi", "I", "Bi", "O", "O", "I", "Bi", "I", "Bi", "O", "O", "I", "Bi", "I", "Bi", "O", "O", "I", "Bi", "I", "Bi", "O", "O", "I", "Bi", "I", "Bi", "O", "O", "I", "Se", "Se", "Se", "Se", "Se", "Se", "Se", "Se", "Se", "Se", "Se", "Se", "Se", "Se", "Se", "Se", "Ti", "Ti", "Ti", "Ti", "Ti", "Ti", "Ti", "Ti", "Ti", "Ti", "Ti", "Ti", "Ti", "Ti", "Ti", "Ti", "Se", "Se", "Se", "Se", "Se", "Se", "Se", "Se", "Se", "Se", "Se", "Se", "Se", "Se", "Se", "Se", "Se", "Se", "Se", "Se", "Se", "Se", "Se", "Se", "Se", "Se", "Se", "Se", "Se", "Se", "Se", "Se", "Ti", "Ti", "Ti", "Ti", "Ti", "Ti", "Ti", "Ti", "Ti", "Ti", "Ti", "Ti", "Ti", "Ti", "Ti", "Ti", "Se", "Se", "Se", "Se", "Se", "Se", "Se", "Se", "Se", "Se", "Se", "Se", "Se", "Se", "Se", "Se"], "positions_A": [[-10.105, 18.38, 24.013], [-8.115, 20.372, 25.871], [-8.111, 20.366, 21.571], [-10.103, 20.372, 22.792], [-8.112, 18.381, 22.796], [-10.082, 18.388, 19.718], [-10.104, 22.362, 24.011], [-8.115, 24.358, 25.87], [-8.11, 24.349, 21.569], [-10.103, 24.358, 22.79], [-8.11, 22.368, 22.794], [-10.083, 22.383, 19.721], [-10.102, 26.345, 24.011], [-8.115, 28.342, 25.87], [-8.113, 28.334, 21.568], [-10.103, 28.342, 22.788], [-8.11, 26.353, 22.792], [-10.09, 26.372, 19.715], [-6.12, 14.393, 24.014], [-4.127, 16.381, 25.869], [-4.127, 16.389, 21.572], [-6.12, 16.385, 22.796], [-4.127, 14.389, 22.791], [-6.138, 14.384, 19.729], [-6.12, 18.376, 24.016], [-4.126, 20.366, 25.871], [-4.131, 20.374, 21.572], [-6.12, 20.371, 22.797], [-4.128, 18.373, 22.793], [-6.133, 18.383, 19.72], [-6.12, 22.362, 24.017], [-4.127, 24.352, 25.871], [-4.132, 24.358, 21.572], [-6.119, 24.356, 22.796], [-4.13, 22.358, 22.795], [-6.12, 22.371, 19.71], [-6.121, 26.349, 24.016], [-4.128, 28.339, 25.871], [-4.13, 28.339, 21.572], [-6.119, 28.34, 22.794], [-4.13, 26.346, 22.796], [-6.106, 26.353, 19.71], [-2.134, 10.407, 24.012], [-0.145, 12.403, 25.868], [-0.146, 12.398, 21.568], [-2.135, 12.401, 22.788], [-0.143, 10.414, 22.79], [-2.129, 10.422, 19.705], [-2.134, 14.394, 24.012], [-0.144, 16.386, 25.866], [-0.145, 16.385, 21.569], [-2.135, 16.383, 22.789], [-0.144, 14.395, 22.788], [-2.137, 14.383, 19.705], [-2.135, 18.38, 24.012], [-0.144, 20.368, 25.866], [-0.142, 20.37, 21.57], [-2.136, 20.366, 22.791], [-0.143, 18.377, 22.789], [-2.144, 18.35, 19.714], [-2.136, 22.364, 24.012], [-0.143, 24.351, 25.868], [-0.141, 24.356, 21.57], [-2.136, 24.352, 22.794], [-0.142, 22.36, 22.79], [-2.15, 22.336, 19.726], [0.675, 10.455, 16.147], [0.429, 6.969, 16.165], [0.187, 3.482, 16.18], [-0.053, -0.006, 16.191], [-2.288, 12.446, 16.125], [-2.544, 8.954, 16.127], [-2.801, 5.466, 16.127], [-3.057, 1.984, 16.133], [-5.247, 14.436, 16.123], [-5.501, 10.957, 16.114], [-5.759, 7.474, 16.116], [-6.016, 3.985, 16.122], [-8.262, 16.426, 16.194], [-8.502, 12.937, 16.184], [-8.742, 9.449, 16.165], [-8.984, 5.964, 16.143], [-1.363, 10.61, 14.602], [-1.612, 7.122, 14.61], [-1.859, 3.635, 14.622], [1.877, 12.102, 14.639], [-4.341, 12.61, 14.59], [-4.593, 9.122, 14.589], [-4.845, 5.634, 14.594], [-1.113, 14.098, 14.596], [-7.333, 14.598, 14.651], [-7.581, 11.113, 14.634], [-7.829, 7.628, 14.616], [-4.092, 16.097, 14.599], [1.63, 8.617, 14.655], [1.382, 5.132, 14.663], [-10.82, 9.616, 14.666], [-7.084, 18.084, 14.662], [-0.42, 8.785, 13.105], [-0.668, 5.298, 13.114], [-0.921, 1.811, 13.125], [2.808, 10.28, 13.134], [-3.417, 10.789, 13.074], [-3.664, 7.299, 13.079], [-3.912, 3.81, 13.086], [-0.174, 12.274, 13.094], [-6.429, 12.788, 13.106], [-6.672, 9.302, 13.093], [-6.914, 5.815, 13.082], [-3.172, 14.279, 13.075], [-9.402, 14.767, 13.138], [-9.658, 11.284, 13.136], [-9.913, 7.802, 13.13], [-6.181, 16.272, 13.12], [0.747, 10.459, 10.043], [0.498, 6.973, 10.043], [0.249, 3.486, 10.043], [0.0, 0.0, 10.043], [-2.241, 12.451, 10.043], [-2.49, 8.965, 10.043], [-2.739, 5.479, 10.043], [-2.988, 1.992, 10.043], [-5.23, 14.444, 10.043], [-5.479, 10.957, 10.043], [-5.728, 7.471, 10.043], [-5.977, 3.984, 10.043], [-8.218, 16.436, 10.043], [-8.467, 12.95, 10.043], [-8.716, 9.463, 10.043], [-8.965, 5.977, 10.043], [-1.328, 10.625, 8.526], [-1.577, 7.139, 8.526], [-1.826, 3.652, 8.526], [1.909, 12.119, 8.526], [-4.316, 12.618, 8.526], [-4.566, 9.131, 8.526], [-4.815, 5.645, 8.526], [-1.079, 14.112, 8.526], [-7.305, 14.61, 8.526], [-7.554, 11.123, 8.526], [-7.803, 7.637, 8.526], [-4.068, 16.104, 8.526], [1.66, 8.633, 8.526], [1.411, 5.147, 8.526], [-10.791, 9.629, 8.526], [-7.056, 18.096, 8.526], [-0.415, 8.799, 7.002], [-0.664, 5.313, 7.002], [-0.913, 1.826, 7.002], [2.822, 10.293, 7.002], [-3.403, 10.791, 7.002], [-3.652, 7.305, 7.002], [-3.902, 3.818, 7.002], [-0.166, 12.285, 7.002], [-6.392, 12.784, 7.002], [-6.641, 9.297, 7.002], [-6.89, 5.811, 7.002], [-3.154, 14.278, 7.002], [-9.38, 14.776, 7.002], [-9.629, 11.289, 7.002], [-9.878, 7.803, 7.002], [-6.143, 16.27, 7.002]]}}], "run_times": ["starting structure from the learned potential PET-MAD (162 atoms): 38 s on 16 vCPUs (Intel Xeon).", "r²SCAN+rVV10 relaxation in our DFT code (162 atoms): 1,203 s on 60 vCPUs (AMD EPYC).", "r²SCAN+rVV10 single point in our DFT code (162 atoms): 363 s on 60 vCPUs (AMD EPYC).", "r²SCAN+rVV10 single points on the whole and its two parts in our DFT code (162 atoms): 303 s on 60 vCPUs (AMD EPYC).", "HSE06 run on the free sheet of BiOI for its spin–orbit shifts, without the coupling, started from r²SCAN, in our DFT code (6 atoms): 30 s on 16 vCPUs (Intel Xeon).", "HSE06 run on the free sheet of BiOI for its spin–orbit shifts, with the coupling, started from r²SCAN, in our DFT code (6 atoms): 369 s on 16 vCPUs (Intel Xeon)."]}